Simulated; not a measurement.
{"formula": "V6GeP", "space_group": "Pm-3", "property": "optical response and colour of a metal", "method": {"name": "r²SCAN", "program": "dft", "known_error": "In our tests on 21 metals, its reflectance near 633 nm missed the measured one by 4 percentage points in the median, but by 19 to 28 in copper, TiN and AuAl₂, and in an earlier test by 38 in VN."}, "notes": ["The spectrum is that of independent particles, without local fields or spin–orbit coupling. The free electrons' damping isn't calculated, but taken as 0.1 eV. The transitions between bands are smeared by 0.1 eV, and their lifetimes, which would smooth peaks and dips, are left out.", "A reflectance is a flat surface's at normal incidence, and the colour is that of its mirror reflection in daylight. They and ε are means over polarisations. The film is free-standing and has that mean ε, and the sunlight is AM1.5G. The sphere is far smaller than the wavelength, and a value for a range is a mean over photon energy.", "The lowest plasmon is taken as the first energy at which ε₁ rises through zero with an ε₂ under 2, or under 5 if that zero is sharp. The strongest peak of energy loss can lie far higher. Over 8 eV ε₁ often grazes zero, so the plasmon can be many eV wide, and another zero could have counted. Its energy hasn't been tested against measurement."], "values": {"unscreened_plasma_energy_of_free_electrons_eV": 3.27, "lowest_plasmon_eV": 21.11, "interband_onset_eV": null, "reflectance_percent": {"450 nm": 59, "550 nm": 61, "633 nm": 60, "650 nm": 60}, "permittivity_at_633_nm": {"ε1": 4.7, "ε2": 34}, "interband_ε2": {"0.5 eV": 75, "0.75 eV": 48, "1 eV": 45, "1.25 eV": 50, "1.5 eV": 35, "2 eV": 35, "3 eV": 22, "5 eV": 8.4}, "colour_CIELAB": {"L*": 82, "a*": 0, "b*": 2, "C*": 2}, "sunlight_absorbed_by_an_opaque_piece_percent": 38, "daylight_through_a_10_nm_film_percent": 14, "absorption_of_a_small_sphere_in_water_um2_per_um3": {"400 to 700 nm": 9.9, "700 to 1350 nm": 3.5}, "mean_interband_ε2_from_800_to_2500_nm": 48}, "structure": {"cell": {"a": 4.668}, "sites": [["V", "6f", 0.2575, 0, 0.5], ["Ge", "1a", 0, 0, 0], ["P", "1b", 0.5, 0.5, 0.5]], "relaxed_in": "r²SCAN", "starting_structure": "a calculated one, made by putting other elements into a structure from the Materials Project or the Crystallography Open Database and relaxing it with the learned potential PET-OMat"}, "ground_state": {"method": "r²SCAN", "program": "dft", "energy_above_hull_meV_per_atom": 13, "magnetic_order": "none"}, "notes_on_the_results": {"notes": ["The mean ε₁ first rises through zero at 0.75 eV, but with an ε₂ of 51 that is too damped to count as a plasmon. The lowest zero that is sharp, or has little loss, is the plasmon at 21.11 eV.", "The mean ε₂ of the transitions between bands is already over 1 at 0.3 eV, the lowest energy that is looked at, so no onset is given. A clear window, in which it stays under 1 just above the plasmon, is looked for only where the plasmon lies under 5 eV.", "The absorption of a small sphere of it in water has no strong, clear peak between 0.5 and 5 eV, but rises to 62 μm² per μm³ by 5 eV. The sphere's plasmon needs ε₁ near −3.5 and a small ε₂."]}, "run_times": {"this_property": ["r²SCAN single point with independent-particle optics (8 atoms, 9×9×9 k-mesh, 112 bands, k·p interpolation between the k-points): 52 s on 4 vCPUs (AMD EPYC)."]}}